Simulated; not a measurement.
{"formula": "Pt3In", "space_group": "P6_3/mmc", "property": "relaxed structure and formation energy", "method": {"name": "r²SCAN", "program": "our DFT code", "known_error": "On alloys and other crystals with few anions or none in our tests, it missed measured formation enthalpies by 0.05 eV per atom and volumes by 1.5% on average. Its competing phases and elements may have used any of our builds. Put on one zero, their energies agreed within 0.13 meV per atom in nine of ten, but about one magnetic run in fifty ended in another state."}, "notes": ["A learned potential took the relaxation's first steps, and DFT finished it. No distortion of lower symmetry was looked for, except any that an order of spins or orbitals brings, so the crystal may be unstable against one.", "The values with spin–orbit coupling rest on a further run, with no atom moved. All the others leave it out. In our tests on six compounds, our DFT code and VASP differed by 0.01 eV per atom on average in the coupling's effect on the formation energy.", "The hull is built from a list of measured and predicted phases of these elements, in the same method. Most of those were relaxed by a learned potential and then loosely by DFT, which in a few left the potential's cell as it was.", "In our tests the cohesive energies of 22 transition metals missed by 0.4 eV per atom on average, and a compound carries its elements' errors in proportion.", "The states at the Fermi level are averaged over about 0.1 eV.", "The formation energy is relative to fcc Pt and tetragonal In."], "structure": {"cell": {"a": 5.703, "c": 4.618}, "sites": [["Pt", "6h", 0.8361, 0.6722, 0.25], ["In", "2c", "1/3", "2/3", 0.25]], "relaxed_in": "r²SCAN", "before_relaxation": {"source": "a calculated one from the Alexandria database", "space_group": "P6_3/mmc", "cell": {"a": 5.774, "c": 4.623}, "sites": [["Pt", "6h", 0.8365, 0.673, 0.25], ["In", "2c", "1/3", "2/3", 0.25]]}}, "values": {"formation_energy_eV_per_atom": -0.382, "energy_above_hull_meV_per_atom": 51, "cohesive_energy_eV_per_atom": 5.24, "band_gap_eV": 0.0, "states_at_fermi_level_per_eV_per_atom": 0.83, "unenhanced_sommerfeld_coefficient_mJ_per_K2_per_mol_of_atoms": 1.95, "density_g_per_cm3": 17.88, "volume_Å3_per_atom": 16.26, "magnetic_order": "none", "formation_energy_with_spin_orbit_eV_per_atom": -0.349, "band_gap_with_spin_orbit_eV": 0.0, "states_at_fermi_level_with_spin_orbit_per_eV_per_atom": 0.71, "dimensions_of_bonding": 3, "is_polar": false, "nearest_neighbours_Å": {"Pt–Pt": 2.8, "Pt–In": 2.85}, "neighbours": {"Pt": "8 Pt (2 at 2.80, 4 at 2.82 and 2 at 2.90 Å) and 4 In at 2.85 Å [anticuboctahedron]", "In": "12 Pt at 2.85 Å [anticuboctahedron]"}, "lowest_mixture_of_other_formulas": [{"formula": "Pt11In5", "space_group": "P2/m", "share_of_atoms": 0.571, "formation_energy_eV_per_atom": -0.478, "structure_is_from": "the Materials Project"}, {"formula": "Pt5In", "space_group": "Cmmm", "share_of_atoms": 0.429, "formation_energy_eV_per_atom": -0.285, "structure_is_from": "Alexandria"}], "energy_above_that_mixture_meV_per_atom": 13}, "measured": ["Measured on InPt3 (Cu3Au type, Pm-3m): Sommerfeld coefficient 2.07 mJ/(K²·mol of atoms).", "Measured on InPt3 (Cu3Au type, Pm-3m): band gap 0 eV (a metal, no gap).", "Measured on Pt3In (yixunite, Pm-3m): density 18.33 g/cm³.", "Measured on Pt3In (yixunite, Pm-3m): density 18.33 g/cm³ (given as specific gravity).", "Measured on InPt3 (Pm-3m): volume 15.86 Å³/atom (diffraction)."], "notes_on_the_results": {"notes": ["The crystal lies 51 meV per atom above another structure of this formula, a measured one (COD 9009698) in space group Pm-3m. That structure has a formation energy of −0.433 eV per atom and 16.2 Å³ per atom, and is listed with 4 atoms in its primitive cell. On its own mesh of k-points, that structure's gap is zero in r²SCAN.", "The relaxed crystal is itself among the listed phases, one built by analogy with a form of Ni₃In.", "No lower state came from starting with parallel or opposed spins."]}, "run_times": {"relaxation_and_ground_state": ["The learned potential PET-MAD, first guess at the structure, which DFT may not use (8 atoms): 10 s on 4 vCPUs (Intel Xeon).", "Our DFT code, r²SCAN single point, 9 runs (8 atoms): from 8 s (80 k-points, spin-polarised) to 39 s (288 k-points, spin-polarised, light settings) on 4 vCPUs (Intel Xeon), summing to 2.9 min.", "Our DFT code, r²SCAN single point, 2 runs (16 atoms, 144 k-points, spin-polarised, light settings): 12 to 15 s each on 16 vCPUs (Intel Xeon).", "Our DFT code, r²SCAN relaxation (8 atoms, 392 k-points, 5 steps): 20 s on 4 vCPUs (Intel Xeon).", "Our DFT code, r²SCAN single point with band energies (8 atoms, 441 k-points, bands at 152 k-points): 26 s on 4 vCPUs (Intel Xeon).", "Our DFT code, r²SCAN single point with density of states (8 atoms, 175 k-points, 1,400-point k-mesh for the density of states): 12 s on 4 vCPUs (Intel Xeon).", "Our DFT code, r²SCAN+SOC single point with density of states (8 atoms, 175 k-points, 1,400-point k-mesh for the density of states): 27 s on 16 vCPUs (Intel Xeon).", "Together these used 30 vCPU-minutes."]}}